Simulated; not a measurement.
{"formula": "ZrSe3", "space_group": "P2_1/m", "property": "relaxed structure and ground state", "method": {"name": "r²SCANh", "program": "dft", "in_general": "The crystal is relaxed with density functional theory in a plane-wave PAW code, using r²SCANh, a hybrid of r²SCAN with a tenth of exact exchange, with spin. DFT starts from a learned potential's guess (PET-MAD or PET-OMat) where that lies near the starting structure, and from the starting structure too where the guess goes far. A few collinear magnetic orders are tried wherever a moment survives, and the relaxation keeps the starting symmetry unless such an order lowers it. All this is at 0 K, for perfectly ordered crystals, without zero-point energy, spin–orbit coupling, a Hubbard U or long-range dispersion forces. Here r²SCAN relaxes each crystal first and searches its magnetic orders. r²SCANh then relaxes it again on a coarser k-mesh, and its energy is corrected to the usual mesh by the change that r²SCAN shows between the two. That leaves an error of about 2 meV per atom in an insulator, and up to 20 in a metal. Where both functionals give a crystal no moments and a gap of over 0.15 eV, and r²SCAN shows that the coarser mesh displaces its structure, that is corrected in the same way."}, "values": {"volume_Å3_per_atom": 25.01, "density_g_per_cm3": 5.45, "formation_energy_eV_per_atom": -1.277, "band_gap_eV": 1.38, "least_direct_gap_eV": 1.53, "magnetic_order": "none"}, "structure": {"cell": {"a": 5.495, "b": 3.773, "c": 9.738, "beta": 97.66}, "sites": [["Zr", "2e", 0.2143, 0.25, 0.3481], ["Se", "2e", 0.0389, 0.25, 0.8198], ["Se", "2e", 0.6153, 0.25, 0.8219], ["Se", "2e", 0.7374, 0.25, 0.4473]], "relaxed_in": "r²SCANh", "starting_structure": "a measured one from the Crystallography Open Database", "before_relaxation": {"space_group": "P2_1/m", "cell": {"a": 5.41, "b": 3.77, "c": 9.45, "beta": 97.5}, "sites": [["Zr", "2e", 0.215, 0.25, 0.343], ["Se", "2e", 0.045, 0.25, 0.825], ["Se", "2e", 0.612, 0.25, 0.831], ["Se", "2e", 0.736, 0.25, 0.447]]}}, "measured": ["Measured at an unlisted temperature: a = 5.410 Å, b = 3.770 Å, c = 9.450 Å and β = 97.50° (Naturwissenschaften 45, 416, 1958; COD 1538873). The relaxed volume is 4.7% larger. In the measured cell, the relaxed fractional coordinates put every atom within 0.09 Å of its measured place."], "notes_on_the_results": {"notes": ["Relaxed ZrSe₃: space group P2_1/m, 8 atoms in the primitive cell, 25.01 Å³ per atom, 5.45 g/cm³", "Neighbours: Zr has 8 Se at 2.73 to 2.91 Å. Se1 has 1 Se at 2.33 Å and 2 Zr at 2.75 Å. Se2 has 1 Se at 2.33 Å and 2 Zr at 2.76 Å. Se3 has 4 Zr (2 at 2.73 and 2 at 2.91 Å). The shortest Zr–Zr distance is 3.77 Å.", "The strongest bonds, judged by their lengths, form layers, and the shortest contact between those is Se–Se at 4.06 Å.", "Formation energy: −1.277 eV per atom, from ω-Zr (space group P6/mmm; r²SCANh puts this form 13 meV per atom lower than hcp Zr) and trigonal Se (space group P3_121).", "Magnetism: no moments.", "r²SCAN had relaxed the crystal to 25.03 Å³ per atom.", "Band gap (r²SCANh): 1.38 eV, indirect, from Γ to the zone-boundary point k = (0.5, 0, 0). The least direct gap is 1.53 eV, at the zone-boundary point k = (0, 0, 0.5). On this structure r²SCAN's gap is 0.89 eV, from a point near k = (0.13, 0, −0.02) to the zone-boundary point k = (0.5, 0, 0), and its least direct gap is 1.02 eV. Here k is in the reciprocal axes of the conventional cell."]}, "run_times": {"this_calculation": ["r²SCAN single point, 4 runs (8 atoms): from 8 s (48 k-points, spin-polarised) to 31 s (256 k-points) on 4 vCPUs, summing to 89 s.", "r²SCAN relaxation, 2 runs (8 atoms): 7 s (96 k-points, 7 steps) and 10 s (210 k-points, 4 steps) on 16 vCPUs.", "r²SCANh relaxation (8 atoms, 40 k-points, 5 steps): 5.3 min on 16 vCPUs (Intel Xeon).", "r²SCAN single point with band energies (8 atoms, 120 k-points, bands at 205 k-points): 8 s on 16 vCPUs (AMD EPYC).", "r²SCAN single point with band energies, 3 runs (8 atoms, 120 k-points): from 31 s (bands at 10 k-points) to 57 s (bands at 67 k-points) on 4 vCPUs (Intel Xeon), summing to 2.1 min.", "r²SCANh single point (8 atoms, 80 k-points): 14 s on 16 vCPUs (AMD EPYC).", "r²SCANh single point with band energies (8 atoms, 80 k-points, bands at 5 k-points): 23 s on 16 vCPUs (AMD EPYC).", "Together these used 1.9 vCPU-hours."]}}